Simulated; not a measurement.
{"series": "The ions of Ru(allyl)(CO)X, in the gas", "what_changes": "the ligand X", "about": "These values are gathered from the members' own records, and the series may have further members that aren't given here. A pair of members is compared in the methods that have both. The methods disagree on it if two put it in opposite orders, each by more than any stated margin, and it's otherwise too close to tell if one is within that margin. Signs are counted likewise. A percentage is null where the mean size is within the margin. Agreement between methods doesn't show that they're right.", "quantities": [{"quantity": "the vertical ionisation energy, in eV", "methods_and_checks": ["Single points in PySCF, in a triple-zeta basis with diffuse functions (quadruple zeta for CCSD(T)), on ωB97X-D3(BJ) structures, with a shared spin–orbit shift and, unless the value is vertical, zero-point energy. A member may never have been made. The check that follows covers only the members that are marked as within it. On 24 measured vertical ionisation energies of transition metals' compounds (d⁰ and d¹⁰ halides and oxides, metallocenes and two carbonyls), ωB97M-V is off by a mean of 0.22 eV (2.3%), which passes the limit of 5% that was set beforehand, as do its trends."], "members": [{"member": "RuCp(allyl)(CO) (X = Cp)", "ωB97M-V": 7.71, "PBE0-D3(BJ)": 7.65, "r²SCAN-D4": 7.68, "B2GP-PLYP-D3(BJ)": 7.87}, {"member": "Ru(allyl)Cl(CO) (X = Cl)", "ωB97M-V": 8.52, "PBE0-D3(BJ)": 8.46, "r²SCAN-D4": 8.43, "B2GP-PLYP-D3(BJ)": 8.69, "CCSD(T)": 8.68}, {"member": "Ru(allyl)Br(CO) (X = Br)", "ωB97M-V": 8.47, "PBE0-D3(BJ)": 8.38, "r²SCAN-D4": 8.34, "B2GP-PLYP-D3(BJ)": 8.6, "CCSD(T)": 8.6}, {"member": "Ru(allyl)I(CO) (X = I)", "ωB97M-V": 8.34, "PBE0-D3(BJ)": 8.22, "r²SCAN-D4": 8.15, "B2GP-PLYP-D3(BJ)": 8.42, "CCSD(T)": 8.42}], "agreement": {"margin": 0.05, "all methods": {"on_each_member's_sign": {"agree": 4, "disagree": 0}, "on_each_pair's_order": {"agree": 5, "disagree": 0, "too_close_to_tell": 1}}, "PBE0-D3(BJ) against ωB97M-V": {"on_each_member's_sign": {"agree": 4, "disagree": 0}, "on_each_pair's_order": {"agree": 5, "disagree": 0, "too_close_to_tell": 1}, "mean_difference": -0.0825, "mean_absolute_difference_as_percent_of_the_mean_size": 1.0, "mean_absolute_difference_in_changes_between_members_as_percent_of_their_mean_size": 8.2}, "r²SCAN-D4 against ωB97M-V": {"on_each_member's_sign": {"agree": 4, "disagree": 0}, "on_each_pair's_order": {"agree": 5, "disagree": 0, "too_close_to_tell": 1}, "mean_difference": -0.11, "mean_absolute_difference_as_percent_of_the_mean_size": 1.3, "mean_absolute_difference_in_changes_between_members_as_percent_of_their_mean_size": 20.3}, "B2GP-PLYP-D3(BJ) against ωB97M-V": {"on_each_member's_sign": {"agree": 4, "disagree": 0}, "on_each_pair's_order": {"agree": 5, "disagree": 0, "too_close_to_tell": 1}, "mean_difference": 0.135, "mean_absolute_difference_as_percent_of_the_mean_size": 1.6, "mean_absolute_difference_in_changes_between_members_as_percent_of_their_mean_size": 11.7}, "CCSD(T) against ωB97M-V": {"on_each_member's_sign": {"agree": 3, "disagree": 0}, "on_each_pair's_order": {"agree": 2, "disagree": 0, "too_close_to_tell": 1}, "mean_difference": 0.123, "mean_absolute_difference_as_percent_of_the_mean_size": 1.5, "mean_absolute_difference_in_changes_between_members_as_percent_of_their_mean_size": 44.4}}}, {"quantity": "the adiabatic ionisation energy, in eV", "methods_and_checks": ["Single points in PySCF, in a triple-zeta basis with diffuse functions (quadruple zeta for CCSD(T)), on ωB97X-D3(BJ) structures, with a shared spin–orbit shift and, unless the value is vertical, zero-point energy. A member may never have been made. Each ion has the lowest form that any start reached. Other isomers weren't searched for, and may lie lower. The check that follows covers only the members that are marked as within it. On 23 measured adiabatic ionisation energies of transition metals' compounds (small oxides, carbonyls, Cp compounds and three monofluorides), ωB97M-V is off by a mean of 0.22 eV (2.9%), which passes the limit of 5% that was set beforehand, as do its trends."], "members": [{"member": "RuCp(allyl)(CO) (X = Cp)", "ωB97M-V": 7.16, "PBE0-D3(BJ)": 7.15, "r²SCAN-D4": 7.14, "B2GP-PLYP-D3(BJ)": 7.28}, {"member": "Ru(allyl)Cl(CO) (X = Cl)", "ωB97M-V": 8.19, "PBE0-D3(BJ)": 8.21, "r²SCAN-D4": 8.23, "B2GP-PLYP-D3(BJ)": 8.46, "CCSD(T)": 8.41}, {"member": "Ru(allyl)Br(CO) (X = Br)", "ωB97M-V": 8.13, "PBE0-D3(BJ)": 8.12, "r²SCAN-D4": 8.13, "B2GP-PLYP-D3(BJ)": 8.34, "CCSD(T)": 8.31}, {"member": "Ru(allyl)I(CO) (X = I)", "ωB97M-V": 7.99, "PBE0-D3(BJ)": 7.94, "r²SCAN-D4": 7.93, "B2GP-PLYP-D3(BJ)": 8.11, "CCSD(T)": 8.09}], "agreement": {"margin": 0.05, "all methods": {"on_each_member's_sign": {"agree": 4, "disagree": 0}, "on_each_pair's_order": {"agree": 6, "disagree": 0}}, "PBE0-D3(BJ) against ωB97M-V": {"on_each_member's_sign": {"agree": 4, "disagree": 0}, "on_each_pair's_order": {"agree": 6, "disagree": 0}, "mean_difference": -0.0125, "mean_absolute_difference_as_percent_of_the_mean_size": 0.3, "mean_absolute_difference_in_changes_between_members_as_percent_of_their_mean_size": 6.5}, "r²SCAN-D4 against ωB97M-V": {"on_each_member's_sign": {"agree": 4, "disagree": 0}, "on_each_pair's_order": {"agree": 6, "disagree": 0}, "mean_difference": -0.01, "mean_absolute_difference_as_percent_of_the_mean_size": 0.4, "mean_absolute_difference_in_changes_between_members_as_percent_of_their_mean_size": 9.9}, "B2GP-PLYP-D3(BJ) against ωB97M-V": {"on_each_member's_sign": {"agree": 4, "disagree": 0}, "on_each_pair's_order": {"agree": 6, "disagree": 0}, "mean_difference": 0.18, "mean_absolute_difference_as_percent_of_the_mean_size": 2.3, "mean_absolute_difference_in_changes_between_members_as_percent_of_their_mean_size": 16.7}, "CCSD(T) against ωB97M-V": {"on_each_member's_sign": {"agree": 3, "disagree": 0}, "on_each_pair's_order": {"agree": 3, "disagree": 0}, "mean_difference": 0.167, "mean_absolute_difference_as_percent_of_the_mean_size": 2.1, "mean_absolute_difference_in_changes_between_members_as_percent_of_their_mean_size": 60.0}}}, {"quantity": "the adiabatic electron affinity, in eV", "methods_and_checks": ["Single points in PySCF, in a triple-zeta basis with diffuse functions (quadruple zeta for CCSD(T)), on ωB97X-D3(BJ) structures, with a shared spin–orbit shift and, unless the value is vertical, zero-point energy. A member may never have been made. Each ion has the lowest form that any start reached. Other isomers weren't searched for, and may lie lower. The check that follows covers only the members that are marked as within it. On 36 measured adiabatic electron affinities of transition metals' compounds (mostly oxides and carbonyls, with only two halides), ωB97M-V is off by a mean of 0.20 eV (9.8%), which passes the limit of 12% that was set beforehand, as do its trends."], "members": [{"member": "RuCp(allyl)(CO) (X = Cp)", "note": "RuCp(allyl)(CO)⁻ has 1 stretched or broken Ru–C bond (3.91 Å). So this value isn't comparable with an intact ion's. In ωB97M-V the anion lies above the neutral and a free electron, so it's at best metastable.", "ωB97M-V": -0.11, "PBE0-D3(BJ)": -0.11, "r²SCAN-D4": 0.0, "B2GP-PLYP-D3(BJ)": -0.22}, {"member": "Ru(allyl)Cl(CO) (X = Cl)", "ωB97M-V": 1.72, "PBE0-D3(BJ)": 1.65, "r²SCAN-D4": 1.6, "B2GP-PLYP-D3(BJ)": 1.59, "CCSD(T)": 1.6}, {"member": "Ru(allyl)Br(CO) (X = Br)", "ωB97M-V": 1.82, "PBE0-D3(BJ)": 1.75, "r²SCAN-D4": 1.69, "B2GP-PLYP-D3(BJ)": 1.68, "CCSD(T)": 1.7}, {"member": "Ru(allyl)I(CO) (X = I)", "ωB97M-V": 2.0, "PBE0-D3(BJ)": 1.91, "r²SCAN-D4": 1.83, "B2GP-PLYP-D3(BJ)": 1.81, "CCSD(T)": 1.84}], "agreement": {"margin": 0.05, "all methods": {"on_each_member's_sign": {"agree": 3, "disagree": 0, "too_close_to_tell": 1}, "on_each_pair's_order": {"agree": 6, "disagree": 0}}, "PBE0-D3(BJ) against ωB97M-V": {"on_each_member's_sign": {"agree": 4, "disagree": 0}, "on_each_pair's_order": {"agree": 6, "disagree": 0}, "mean_difference": -0.0575, "mean_absolute_difference_as_percent_of_the_mean_size": 4.1, "mean_absolute_difference_in_changes_between_members_as_percent_of_their_mean_size": 4.2}, "r²SCAN-D4 against ωB97M-V": {"on_each_member's_sign": {"agree": 3, "disagree": 0, "too_close_to_tell": 1}, "on_each_pair's_order": {"agree": 6, "disagree": 0}, "mean_difference": -0.0775, "mean_absolute_difference_as_percent_of_the_mean_size": 9.4, "mean_absolute_difference_in_changes_between_members_as_percent_of_their_mean_size": 13.2}, "B2GP-PLYP-D3(BJ) against ωB97M-V": {"on_each_member's_sign": {"agree": 4, "disagree": 0}, "on_each_pair's_order": {"agree": 6, "disagree": 0}, "mean_difference": -0.142, "mean_absolute_difference_as_percent_of_the_mean_size": 10.1, "mean_absolute_difference_in_changes_between_members_as_percent_of_their_mean_size": 3.9}, "CCSD(T) against ωB97M-V": {"on_each_member's_sign": {"agree": 3, "disagree": 0}, "on_each_pair's_order": {"agree": 3, "disagree": 0}, "mean_difference": -0.133, "mean_absolute_difference_as_percent_of_the_mean_size": 7.2, "mean_absolute_difference_in_changes_between_members_as_percent_of_their_mean_size": 14.3}}}, {"quantity": "the peak of the total cross section for ionisation by electrons, in Å²", "methods_and_checks": ["The binary-encounter-Bethe (BEB) model, on PySCF's Hartree–Fock orbitals with its threshold moved to DFT's ionisation energy, or on G₀W₀'s levels from ωB97X-D3(BJ). Both have core potentials beyond Ne. On 1 measured peak cross section of a transition metal's compound, BEB on Hartree–Fock's levels is off by 0.30 Å² (2.0%), but that is too few to judge."], "members": [{"member": "RuCp(allyl)(CO) (X = Cp)", "BEB on Hartree–Fock's levels": 26.8, "BEB on G₀W₀'s levels": 30.2}, {"member": "Ru(allyl)Cl(CO) (X = Cl)", "BEB on Hartree–Fock's levels": 17.5, "BEB on G₀W₀'s levels": 20.4}, {"member": "Ru(allyl)Br(CO) (X = Br)", "BEB on Hartree–Fock's levels": 18.4, "BEB on G₀W₀'s levels": 21.3}, {"member": "Ru(allyl)I(CO) (X = I)", "BEB on Hartree–Fock's levels": 19.6, "BEB on G₀W₀'s levels": 22.6}], "agreement": {"BEB on G₀W₀'s levels against BEB on Hartree–Fock's levels": {"on_each_member's_sign": {"agree": 4, "disagree": 0}, "on_each_pair's_order": {"agree": 6, "disagree": 0}, "mean_difference": 3.05, "mean_absolute_difference_as_percent_of_the_mean_size": 14.8, "mean_absolute_difference_in_changes_between_members_as_percent_of_their_mean_size": 5.5}}}, {"quantity": "the mean static electronic polarisability, in Å³", "methods_and_checks": ["ωB97M-V without its VV10 term, in PySCF, with all electrons in x2c-TZVPPall and diffuse functions. The polarisability is the electronic part alone, from the dipole in small static fields. The check that follows covers only the members that are marked as within it. On 16 measured polarisabilities (of hydrides, halides, three metallocenes and OsO4), ωB97M-V is off by a mean of 0.31 Å³ (3.6%), which passes the limit of 6% that was set beforehand, as do its trends."], "members": [{"member": "RuCp(allyl)(CO) (X = Cp)", "ωB97M-V": 19.8}, {"member": "Ru(allyl)Cl(CO) (X = Cl)", "ωB97M-V": 14.9}, {"member": "Ru(allyl)Br(CO) (X = Br)", "ωB97M-V": 16.3}, {"member": "Ru(allyl)I(CO) (X = I)", "ωB97M-V": 18.7}]}]}